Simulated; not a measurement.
{"formula": "Ca3Cu7Al2", "space_group": "R-3m", "property": "optical response and colour of a metal", "method": {"name": "r²SCAN", "program": "dft", "known_error": "In our tests on 21 metals, its reflectance near 633 nm missed the measured one by 4 percentage points in the median, but by 19 to 28 in copper, TiN and AuAl₂, and in an earlier test by 38 in VN."}, "notes": ["The spectrum is that of independent particles, without local fields or spin–orbit coupling. The free electrons' damping isn't calculated, but taken as 0.1 eV. The transitions between bands are smeared by 0.1 eV, and their lifetimes, which would smooth peaks and dips, are left out.", "A reflectance is a flat surface's at normal incidence, and the colour is that of its mirror reflection in daylight. They and ε are means over polarisations. The film is free-standing and has that mean ε, and the sunlight is AM1.5G. The sphere is far smaller than the wavelength, and a value for a range is a mean over photon energy.", "r²SCAN puts the filled d bands of Cu too high, so any transitions from them begin too low, in a true metal by some tenths of an eV.", "The lowest plasmon is taken as the first energy at which ε₁ rises through zero with an ε₂ under 2, or under 5 if that zero is sharp. The strongest peak of energy loss can lie far higher. Over 8 eV ε₁ often grazes zero, so the plasmon can be many eV wide, and another zero could have counted. Its energy hasn't been tested against measurement."], "structure": {"cell": {"a": 5.27, "c": 24.696}, "sites": [["Ca", "3a", 0, 0, 0], ["Ca", "6c", 0, 0, 0.1415], ["Cu", "3b", 0, 0, 0.5], ["Cu", "18h", 0.1638, 0.8362, 0.4147], ["Al", "6c", 0, 0, 0.3315]], "relaxed_in": "r²SCAN", "starting_structure": "a calculated one from the Alexandria database"}, "values": {"unscreened_plasma_energy_of_free_electrons_eV": 3.96, "least_unscreened_plasma_energy_over_polarisations_eV": 3.75, "polarisation_of_plasmon_and_onset": "along c", "lowest_plasmon_eV": 12.13, "interband_onset_eV": null, "reflectance_percent": {"450 nm": 58, "550 nm": 68, "633 nm": 68, "650 nm": 71}, "permittivity_at_633_nm": {"ε1": -10, "ε2": 10}, "interband_ε2": {"0.5 eV": 181, "0.75 eV": 79, "1 eV": 34, "1.25 eV": 25, "1.5 eV": 16, "2 eV": 10, "3 eV": 6.0, "5 eV": 5.8}, "plasmonic_quality_−ε1/ε2_at_633_nm": 1.0, "colour_CIELAB": {"L*": 85, "a*": -1, "b*": 8, "C*": 8}, "sunlight_absorbed_by_an_opaque_piece_percent": 26, "daylight_through_a_10_nm_film_percent": 38, "width_of_hyperbolic_range_eV": 0.0, "absorption_of_a_small_sphere_in_water_um2_per_um3": {"400 to 700 nm": 29, "700 to 1350 nm": 3.1}, "mean_interband_ε2_from_800_to_2500_nm": 56}, "ground_state": {"method": "r²SCAN", "program": "dft", "energy_above_hull_meV_per_atom": 37, "magnetic_order": "none"}, "notes_on_the_results": {"notes": ["The free electrons' plasma energy is 3.96 eV (3.7 across c and 4.4 along c). The plasmon is given for light polarised along c, where the crystal conducts best. That polarisation's ε₁ first rises through zero at 0.33 eV, but with an ε₂ of 264 that is too damped to count as a plasmon. The lowest zero that is sharp, or has little loss, is the plasmon at 12.13 eV.", "Up to 8 eV, the mean ε₂ of the transitions between bands has a local peak of 6.1 at 4.7 eV. For light polarised along c, the ε₂ of the transitions between bands is already over 1 at 0.3 eV, the lowest energy that is looked at, so no onset is given. A clear window, in which it stays under 1 just above the plasmon, is looked for only where the plasmon lies under 5 eV.", "Between 0.5 and 5 eV, a small sphere of it in water absorbs with its most prominent peak at 3.40 eV, where its cross-section for each volume is 74 μm² per μm³ and ε is −2.4 + 4.2i. The sphere's plasmon needs ε₁ near −3.5 and a small ε₂.", "From 4.22 eV to 4.57 eV, ε₁ is negative for one polarisation and positive for another, and that is the widest of several such stretches. But to count as hyperbolic it has to be larger in size than ε₂ in both, and no such range is 0.05 eV wide. Within that stretch it comes nearest at 4.40 eV, where ε is 0.39 + 5.6i across c and −0.60 + 5.8i along c."]}, "run_times": {"this_property": ["r²SCAN single point with independent-particle optics (12 atoms, 320 k-points, 161 bands, k·p interpolation between the k-points): 2.7 min on 4 vCPUs (Intel Xeon)."]}}